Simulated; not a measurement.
{"formula": "TlNd(SeO4)2", "space_group": "C2/m", "property": "refractive index and optical absorption", "method": {"name": "r²SCAN by independent particles, moved to HSE06's gap, without excitons, local fields, phonons or spin–orbit coupling", "program": "our DFT code", "known_error": "We have no test with 4f electrons held in the core, and in our tests on 54 other crystals with direct gaps over 1.2 eV, it missed the refractive index measured below the gap by 3% on average."}, "notes": ["If p, d or f levels of Tl form a band edge, spin–orbit coupling mixes them, which can brighten a weak or forbidden transition, though not one that parity forbids, and can shrink the spread between polarisations. The 4f electrons of Nd are held in the core, so every transition from or to them is missing, and the real crystal can absorb light below these onsets.", "Coordinates of k are in the reciprocal axes of the conventional cell.", "The remaining notes are on the crystal's structure and ground state.", "Nd is calculated as trivalent, with its 4f electrons held in the core, so their moment and levels are left out. Its PAW file is pslibrary's, regenerated with an added f projector that was set by agreement with VASP.", "The gap in r²SCAN is usually too narrow, but the 4f levels that are left out, above all Pr's and Tb's, can really lie inside a wide gap, and make the real one narrower still.", "The ground state's values with spin–orbit coupling are our DFT code's without it, plus the changes that VASP finds in r²SCAN, since our DFT code can't add it with our PAW files that hold 4f electrons in the core."], "structure": {"cell": {"a": 9.051, "b": 5.863, "c": 8.584, "beta": 92.77}, "sites": [["Tl", "2a", 0, 0, 0], ["Nd", "2c", 0, 0, 0.5], ["Se", "4i", 0.3739, 0, 0.7264], ["O", "4i", 0.25, 0, 0.5787], ["O", "4i", 0.3046, 0, 0.8962], ["O", "8j", 0.0219, 0.2712, 0.2967]], "relaxed_in": "r²SCAN", "starting_structure": "a calculated one from the Alexandria database"}, "values": {"refractive_index_at_long_wavelengths": 1.71, "electronic_permittivity": 2.93, "refractive_index_at_589_nm": 1.74, "refractive_index_at_589_nm_by_polarisation": {"along b": 1.72, "nearly perpendicular to the bc plane": 1.72, "at 7° from c": 1.77}, "birefringence_at_long_wavelengths": 0.042, "birefringence_at_589_nm": 0.044, "abbe_number": 40, "onset_of_direct_absorption_at_1_per_μm_eV": 5.67, "onset_above_band_gap_eV": 0.27, "onset_of_direct_absorption_at_10_per_μm_eV": 5.97, "direct_absorption_at_589_nm_per_μm": 0, "efficiency_of_an_ideal_solar_cell_0.5_μm_thick_by_direct_absorption_percent": 0.0}, "ground_state": {"method": "r²SCAN", "program": "our DFT code", "energy_above_hull_meV_per_atom": 1, "magnetic_order_without_4f_moments": "none"}, "notes_on_the_results": {"notes": ["Every transition is moved up by 0.94 eV, which makes the least direct gap 5.64 eV, as in HSE06. The band gap in HSE06 is 5.40 eV, and without phonons nothing is absorbed between the two.", "The transition across r²SCAN's least direct gap, at the zone-boundary point k = (1, 0, −0.5), is weak: its Kane energy 2|p|²/m is 0.57 eV, as a mean over polarisations. The first transition at that point whose mean Kane energy is 1 eV or more lies 1.27 eV higher.", "Some polarisation reaches 1 per μm at 5.65 eV, and at 5.79 eV all of them do, a spread of 0.14 eV. The first polarisation lies at 37° from a and the last along b, 90° apart.", "Up to 13 eV, the mean ε₂, smoothed by 0.1 eV, has peaks of 4.6 at 8.0 eV and 2.9 at 10.6 eV.", "The onsets share the error of HSE06's gap. In our tests on crystals other than halides to which it gave 4 to 6 eV, HSE06 missed 14 measured band gaps by 0.4 eV on average, nearly always too narrow, and 28 edges of absorption by as much, either way."]}, "run_times": {"this_property": ["Our DFT code, HSE06 single point with band energies (12 atoms, 24 k-points, bands at 2 k-points): 1.9 min on 16 vCPUs (Intel Xeon).", "Our DFT code, r²SCAN single point with independent-particle optics (12 atoms, 84 k-points, 42-point k-mesh for the optics, 102 bands, k·p interpolation between the k-points): 98 s on 4 vCPUs (Intel Xeon).", "Our DFT code, r²SCAN single point with independent-particle optics (12 atoms, 84 k-points, 1 k-point for the optics, 32 empty bands): 41 s on 4 vCPUs (Intel Xeon).", "Together these used 40 vCPU-minutes."]}}